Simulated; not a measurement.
{"formula": "La5Au2", "space_group": "C2/c", "property": "surface energy and work function", "of": {"face": "(1 0 0)", "termination": "half a plane of La, with La at 1.62 Å and Au at 2.00 Å beneath it as cut"}, "method": {"name": "r²SCAN on a slab", "program": "dft", "known_error": "In our r²SCAN tests, work functions were 0.2 eV too low on average and up to 0.7 (37 faces of 16 crystals), and five elements' mean surface energies within 21% of measurement; compounds' are untested."}, "notes": ["The surface stress is rough: in our test on one face of a metal, it went from 0.8 to 1.9 N/m with the mesh and the thickness.", "The cut leaves half of one plane on each side, and a face that ends in a whole plane can have very different values.", "The cut breaks 15.4 La–Au (3.09 to 3.86 Å) and 15.4 La–La (3.68 to 3.97 Å) bonds per nm², for the two new faces together.", "The slab is bare and stoichiometric. A learned potential (PET-OMat) chose its cut and starting positions, from which r²SCAN relaxed it. A reconstruction may have been missed, and no other thickness was tried.", "The values leave out spin–orbit coupling."], "values": {"surface_energy_J_per_m2": 0.9, "work_function_eV": 2.87, "tensile_surface_stress_averaged_over_directions_N_per_m": 1.1, "outer_atoms_move_out_from_slab_middle_A": {"La": -0.88}}, "structure": {"cell": {"a": 17.91, "b": 7.053, "c": 7.352, "beta": 95.74}, "sites": [["La", "4e", 0, 0.0633, 0.25], ["La", "8f", 0.0909, 0.3883, 0.9485], ["La", "8f", 0.2227, 0.0617, 0.3075], ["Au", "8f", 0.112, 0.1985, 0.5716]], "relaxed_in": "r²SCAN", "starting_structure": "a calculated one from the Alexandria database", "slab": {"atoms": 56, "thickness_A": 17.8, "surface_cell": {"a": 7.35, "b": 14.11, "gamma": 90.0}}}, "ground_state": {"method": "r²SCAN", "program": "dft", "energy_above_hull_meV_per_atom": 24, "magnetic_order": "none"}, "notes_on_the_results": {"notes": ["Another cut of this face gives 0.86 J/m²."]}, "run_times": {"this_property": ["The learned potential PET-OMat, first guess at the structure, which DFT may not use (14 atoms): 12 s on 4 vCPUs (AMD EPYC).", "The learned potential PET-OMat, screening and relaxations of candidate slabs, 3 runs (at most 112 atoms): from 60 s (1 face) to 6.7 min (15 faces) on 16 vCPUs (AMD EPYC), summing to 9.0 min.", "r²SCAN relaxation in a fixed cell, 2 runs (cell with vacuum): 65 s (28 atoms, 30 k-points, 5 steps) and 5.7 min (56 atoms, 15 k-points, 12 steps) on 16 vCPUs (AMD EPYC).", "r²SCAN single point, 4 runs: from 75 s (28 atoms, 64 k-points, cell with vacuum) to 6.2 min (28 atoms, 256 k-points) on 16 vCPUs, summing to 15 min.", "r²SCAN single point (14 atoms, 8×8×8 k-mesh): 4 s on one H100 GPU.", "r²SCAN relaxation in a fixed cell, 2 runs (28 atoms, cell with vacuum): 2.2 min (20 k-points, 5 steps) and 2.4 min (24 k-points, 6 steps) on 16 vCPUs (Intel Xeon).", "r²SCAN single point, 3 runs: from 86 s to 4.6 min (both of those: 28 atoms, 48 k-points, cell with vacuum) on 16 vCPUs (Intel Xeon), summing to 7.8 min.", "Together these used 12 vCPU-hours and 4 s of an H100.", "These runs were for 4 cuts of its faces together."]}}